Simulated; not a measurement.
{"formula": "Ag2SnTe2S", "space_group": "Cmc2_1", "property": "point defect", "of": {"defect": "S vacancy"}, "method": {"name": "DD-RSH-CAM supercell at one k-point, with the atoms held where r²SCAN+rVV10 left them after a search in PBEsol, and corrected for its size", "program": "VASP 6.6.1, with our DFT code for the band gap and the permittivities, and pydefect 0.10.1 for the correction", "known_error": "Seven anion vacancies' levels were 0.2 eV from measured ones on average."}, "notes": ["Those differ slightly, which adds to the error of any difference between the runs, and can by itself fail a check.", "Charges from +2 to −2 were calculated, in a supercell of 48 atoms whose images lie 10.3 Å apart. There, at one mean-value k-point, away from Γ, VASP relaxed twelve defect structures with PBEsol, and then, with r²SCAN+rVV10, the best at each charge that the defect held. A relaxation stops, often at its first step in the second functional, once it is predicted to gain under 4 meV more in the first or 8 meV in the second, and that gain is counted. One that runs out of steps may have up to 50 meV left. The size correction (after Kumagai and Oba) uses a static permittivity of 12.3 to 13.9 by axis, from our DFT code's perturbation theory with r²SCAN. That functional gives this crystal a direct gap of only 0.28 eV, so the permittivity is a rough one, from a coarse k-mesh that avoids the points of high symmetry.", "The remaining notes are on the crystal's structure and ground state.", "r²SCAN+rVV10 puts Cu's and Ag's filled d levels too high, so such a compound's gap is typically 0.6 to 1.1 eV too narrow, and can close."], "caution": "Some of these results are doubtful; see the notes after them.", "structure": {"cell": {"a": 13.343, "b": 7.507, "c": 7.085}, "sites": [["Ag", "8b", 0.1448, 0.1743, 0], ["Sn", "4a", 0, 0.3425, 0.4975], ["Te", "8b", 0.1694, 0.1762, 0.6142], ["S", "4a", 0, 0.3503, 0.1368]], "relaxed_in": "r²SCAN+rVV10", "starting_structure": "a calculated one from the Alexandria database"}, "values": {"host_band_gap_eV": 0.7, "stable_charges": [0, -1, -2], "transition_levels": [{"charges": "0/-1", "above_valence_band_eV": null, "below_conduction_band_eV": null}, {"charges": "-1/-2", "above_valence_band_eV": null, "below_conduction_band_eV": null}]}, "ground_state": {"method": "r²SCAN+rVV10", "program": "our DFT code", "energy_above_hull_meV_per_atom": 72, "magnetic_order": "none"}, "notes_on_the_results": {"notes": ["VASP then ran DD-RSH-CAM on three of the defect's structures and on the perfect cell, with the atoms held. Those are the states that were stable in r²SCAN or might become so, and the hybrid hasn't tested any other charge. The valence-band top is the perfect cell's highest level, moved by r²SCAN's step from its k-point to the true top, and the gap of 0.7 eV is DD-RSH-CAM's by our DFT code. These values leave out spin–orbit coupling, which narrows the ground state's gap by 0.04 eV. DD-RSH-CAM's share of exact exchange falls from 100% at short range to 8% at long range, which is the inverse of the crystal's electronic permittivity, and is half way between at 0.4 Å.", "A carrier is widely spread in the hybrid. In so small a cell its exchange with itself and the size correction then make its level too deep, so that isn't settled. In our tests such acceptors came out 0.15 to 0.35 eV deeper than measured.", "As the Fermi level rises through the gap, the defect's charge goes from 0 to −1, then −2. (0/−1) isn't settled, and came out 0.19 eV above the valence-band top and 0.51 eV below the conduction-band bottom. (−1/−2) isn't settled, and came out 0.50 eV above the valence-band top and 0.20 eV below the conduction-band bottom. No positive state was found to be stable in the gap.", "Counting from the valence-band top, the study from r²SCAN+rVV10's energies, in HSE06's gap of 0.6 eV, has (0/−1) not settled; (−1/−2) at 0.21 eV. That puts (−1/−2) 0.38 eV below HSE06's conduction-band bottom.", "At a charge of 0, its 2 nearest Sn (at first 2.51 to 2.56 Å away) move by 0.3 to 0.5 Å inwards, and its 2 nearest Ag (at first 2.53 Å away) move about 0.6 Å inwards. At a charge of −1, with one unpaired electron and 48% of the atoms' spin on three Te and one Sn, its 2 nearest Sn (at first 2.51 to 2.56 Å away) move by 0.3 to 0.6 Å inwards, and its 2 nearest Ag (at first 2.53 Å away) move about 0.55 Å inwards. At a charge of −2, its 2 nearest Sn (at first 2.51 to 2.56 Å away) move by 0.4 to 0.7 Å inwards, and its 2 nearest Ag (at first 2.53 Å away) move about 0.45 Å inwards.", "At a charge of 0 and −1 a carrier has a wide orbital, which in so small a cell gains up to 0.14 eV too much by exchange with itself, so it may be bound that much less.", "That near the conduction-band bottom, and at so high a charge, (−1/−2) may not lie in the gap at all, given the error of the correction for the cell's size."]}, "run_times": {"this_property": ["Our DFT code, r²SCAN DFPT permittivity and Born charges with their ground state (12 atoms, 120 k-points, further k-points of its own for the field's response): 3.5 min on 16 vCPUs (AMD EPYC).", "Our DFT code, RPA@r²SCAN dielectric matrix at one q-point with its ground state (12 atoms, 2 k-points, 1,480 empty bands, 150 eV screening cutoff): 47 s on 16 vCPUs (AMD EPYC).", "Our DFT code, DD-RSH-CAM single point, 2 runs (12 atoms, 48 k-points): 3.8 to 4.0 min each on 16 vCPUs (AMD EPYC).", "Our DFT code, DD-RSH-CAM's screened stand-in single point with band energies, 2 runs (12 atoms, 48 k-points): 4.9 min (bands at 3 k-points) and 5.5 min (bands at 4 k-points) on 16 vCPUs (AMD EPYC).", "Our DFT code, r²SCAN single point, 2 runs (12 atoms): 15 s (36 k-points) and 29 s (120 k-points) on 4 vCPUs (AMD EPYC).", "Our DFT code, r²SCAN single point with band energies (12 atoms, 72 k-points, bands at 85 k-points): 23 s on 16 vCPUs (AMD EPYC).", "Our DFT code, r²SCAN single point with band energies, 2 runs (12 atoms, 72 k-points): 23 s (bands at 4 k-points) and 27 s (bands at 12 k-points) on 4 vCPUs (AMD EPYC).", "Our DFT code, HSE06 single point with band energies, 2 runs (12 atoms, 48 k-points): 3.9 min (bands at 3 k-points) and 4.5 min (bands at 4 k-points) on 16 vCPUs (AMD EPYC).", "Our DFT code, HSE06 single point (12 atoms, 48 k-points): 3.8 min on 16 vCPUs (AMD EPYC).", "Our DFT code, r²SCAN single point with band energies (12 atoms, 64 k-points, bands at 4 k-points): 20 s on 4 vCPUs (AMD EPYC).", "Our DFT code, r²SCAN DFPT permittivity and Born charges with their ground state (12 atoms, 3×3×3 k-mesh): 4.3 min on 16 vCPUs (AMD EPYC).", "Our DFT code, r²SCAN DFPT Γ-point phonons with their ground state (12 atoms, 3×3×3 k-mesh): 34 min on 16 vCPUs (AMD EPYC).", "pydefect, finite-size charge corrections, 13 runs: 2 to 3 s each on 4 vCPUs, summing to 33 s.", "Its runs, timed or not, include those on the perfect crystal, and the semilocal search for the defect's structures."]}}